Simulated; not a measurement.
{"formula": "Nb", "space_group": "Im-3m", "property": "dilute substitutional solute", "of": {"solute": "In"}, "method": {"name": "r²SCAN supercell, relaxed in a fixed cell and corrected for its strain", "program": "dft", "known_error": "In pure non-magnetic metals, plain r²SCAN missed 22 measured heats of solution by 0.13 eV on average and up to 0.5, 32 changes of volume by 0.6 Å³ and up to 3.8, with transition metals' the worst, and 18 bindings with a vacancy by 0.07 eV and up to 0.2, and all three heats at saturation were 0.3 to 0.7 eV too high."}, "notes": ["One atom of In took the place of one of Nb in a supercell of 54 atoms that repeats every 9.9 Å, and the atoms were relaxed in the fixed cell.", "No site between the atoms was calculated. Each relaxation kept its starting symmetry, so a lower form with less would have been missed. Zero-point motion and the entropy of vibrations are left out."], "structure": {"cell": {"a": 3.302}, "sites": [["Nb", "2a", 0, 0, 0]], "relaxed_in": "r²SCAN", "starting_structure": "a measured one from the Crystallography Open Database"}, "values": {"replaces": "Nb", "heat_of_solution_from_its_element_eV": -0.36, "heat_of_solution_at_saturation_eV": -0.02, "change_of_volume_Å3_per_solute_atom": 2.9, "strongest_binding_with_a_neighbouring_vacancy_eV": 0.39}, "ground_state": {"method": "r²SCAN", "program": "dft", "energy_above_hull_meV_per_atom": 0, "magnetic_order": "none"}, "notes_on_the_results": {"notes": ["Its heat of solution is −0.36 eV, counted from tetragonal In (space group I4/mmm), so dissolving it gives off heat. At saturation the heat is −0.02 eV, with a chemical potential, counted from the element at 0 K, of −0.34 eV for In, in equilibrium with solid Nb₃In from Alexandria. With little or no cost even then, it may dissolve far beyond the dilute limit, or form a compound that isn't listed.", "Relaxing moves the nearest atoms: 14 Nb by between 0.03 Å inwards and 0.09 Å outwards. By the cell's stress and the host's bulk modulus, each atom of In would swell the crystal by 2.9 Å³, or 16% of a mean atom's volume. No moment was put on the solute.", "Its binding energy with a vacancy of Nb at 2.86 Å is 0.39 eV, so they attract. There the In moves 0.12 Å towards the empty site. With other neighbours it is 0.26 eV for Nb at 3.30 Å. Each is counted from the solute and the vacancy in cells of their own, with every cell corrected for its strain."]}, "run_times": {"this_property": ["Choice of a supercell: 4 s on 16 vCPUs (AMD EPYC).", "r²SCAN single point, 3 runs (1 atom, 6,912 k-points): 3 to 5 s each on 4 vCPUs (AMD EPYC), summing to 12 s.", "r²SCAN single point, 8 runs: from 23 s (53 atoms, 3×3×3 k-mesh, spin-polarised) to 90 s (53 atoms, 128 k-points) on 16 vCPUs (AMD EPYC), summing to 6.7 min.", "r²SCAN relaxation in a fixed cell, 8 runs (3×3×3 k-mesh): from 17 s (54 atoms, 4 steps) to 70 s (53 atoms, 7 steps) on 16 vCPUs (AMD EPYC), summing to 4.8 min.", "Together these used 3.1 vCPU-hours.", "Its runs, timed or not, include those on the perfect crystal, but not any shared ones behind its elements' energies and its competing phases."]}}